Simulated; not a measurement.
{"formula": "CsBiZnTe3", "space_group": "Cmcm", "property": "orbital make-up of the electronic states", "method": {"name": "r²SCAN+rVV10, with Löwdin's projections of the states", "program": "our DFT code", "known_error": "In our tests on 61 crystals, our DFT code and VASP agreed within 0.05 eV on a centre and 1 point on a share nine times in ten, but another choice of orbitals often changes a share by 10 to 60% of itself, and typically moves a centre by 0.1 eV, or by 0.3 for an early metal's d and 0.7 for a metal's p."}, "notes": ["Our DFT code projects the states on free atoms' orbitals, made orthogonal by Löwdin's method, and our own script averages over energy, so counts and shares are approximate.", "A shell's centre is the mean energy of the middle 80% of its filled states, over all its element's atoms, and its marks are the means around their 10% and 90% points. Its count includes its share of the bonds, so a formally empty shell has one too.", "In our tests against measurement (in arXiv:1505.05245 and arXiv:2007.11150), r²SCAN put the d states of Zn and Cd 1.6 to 3.2 eV too high.", "Energies are from the valence-band top, and states are counted down to −17 eV. A shell may have gaps between its marks, so its centre is a mean and needn't be a level. Weight in a distant band can pull a mark far out, and the centre too.", "The shares of the highest filled and the lowest empty state are means over any states that are degenerate with them. Those within 0.3 eV can differ, since a flatter band nearby can outweigh that state.", "The rest of the states lies in shells that aren't named, such as most elements' outer s, or in no orbital, as between the atoms. Most metals' empty p shells aren't projected on, so their neighbours' counts and shares take in part of that weight.", "The empty d shell of Cs isn't projected on, so the other atoms' shares take in part of that weight.", "These states are calculated without spin–orbit coupling, which would split Bi 6p, Cs 5p and Te 5p, and could mix or swap the make-up of the band edges.", "The remaining notes are on the crystal's structure and ground state.", "The ground state's two gaps alone don't show whether spin–orbit coupling has inverted the bands.", "Without spin–orbit coupling, the gap in r²SCAN+rVV10 of a compound of Pb, Bi or Po can be far wider than the real one, as it is in PbTe and Bi₂Te₃.", "With spin–orbit coupling a gap in r²SCAN+rVV10 is usually too narrow, unless the bands are inverted, so it needn't be nearer the real one than the gap without."], "structure": {"cell": {"a": 4.457, "b": 16.581, "c": 11.798}, "sites": [["Cs", "4c", 0, 0.2585, 0.25], ["Bi", "4a", 0, 0, 0], ["Zn", "4c", 0, 0.5453, 0.25], ["Te", "4c", 0, 0.9461, 0.25], ["Te", "8f", 0, 0.3734, 0.5564]], "relaxed_in": "r²SCAN+rVV10", "starting_structure": "a calculated one, made by putting other elements into a structure from the Materials Project or the Crystallography Open Database and relaxing it with the learned potential PET-OMat"}, "values": {"filled_shells": {"Cs 5p": {"electrons_per_atom": 6.0, "centre_eV": -8.4, "lower_mark_eV": -8.7, "upper_mark_eV": -8.3}, "Bi 6s": {"electrons_per_atom": 2.0, "centre_eV": -10.5, "lower_mark_eV": -12.5, "upper_mark_eV": -4.1}, "Bi 6p": {"electrons_per_atom": 2.5, "centre_eV": null, "lower_mark_eV": null, "upper_mark_eV": -1.7}, "Zn 3d": {"electrons_per_atom": 10.0, "centre_eV": -6.64, "lower_mark_eV": -6.7, "upper_mark_eV": -6.6}, "Te 5s": {"electrons_per_atom": 1.9, "centre_eV": -10.34, "lower_mark_eV": -11.8, "upper_mark_eV": -7.3}, "Te 5p": {"electrons_per_atom": 4.8, "centre_eV": -1.71, "lower_mark_eV": -4.2, "upper_mark_eV": -0.5}}, "shares_within_0.3_eV_of_the_valence_band_top_percent": {"Te 5p": 87, "Bi 6s": 9, "Bi 6p": 1, "the rest": 3}, "shares_within_0.3_eV_of_the_conduction_band_bottom_percent": {"Bi 6p": 67, "Te 5p": 7, "Te 5s": 6, "the rest": 20}, "shares_of_the_highest_filled_state_percent": {"Te 5p": 87, "Bi 6s": 12, "the rest": 1}, "shares_of_the_lowest_empty_state_percent": {"Bi 6p": 69, "Te 5s": 5, "Te 5p": 3, "the rest": 24}}, "ground_state": {"method": "r²SCAN+rVV10", "program": "our DFT code", "energy_above_hull_meV_per_atom": 1, "magnetic_order": "none"}, "notes_on_the_results": {"notes": ["Part of Bi 6p lies far down, among the s bands, which pull its lower mark down to −9.6 eV, and can pull its centre too, which comes out at −3.59 eV, so neither is given as a value.", "The highest energy at which Cs 5p holds most of the states is −8.01 eV, and the next band begins 1.25 eV above that."]}, "run_times": {"this_property": ["Our DFT code, r²SCAN+rVV10 single point with density of states (12 atoms, 147 k-points, 845-point k-mesh for the density of states): 39 s on 16 vCPUs (AMD EPYC)."]}}